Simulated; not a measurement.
{"formula": "CdCo3P8O24", "space_group": "C2", "property": "Bader charges", "method": {"name": "r²SCAN+U (U = 2.3 eV on Co), with Bader's analysis of the density", "program": "our DFT code", "known_error": "In our tests on over 100 crystals, our DFT code's and VASP's mean charges of an element differed by 0.01 e in the median, and by about 0.3 e at most, in perchlorates, where our DFT code's match a calculation with all the electrons."}, "notes": ["Sites are numbered by element in the order of the structure's list, and are given only where an element's atoms differ by 0.05 e or more.", "A Bader charge is not an oxidation state: in a salt it's usually smaller, and in an alloy it also counts how the atoms share the space.", "Our own script averages the atoms' charges, and gives any maximum of the density on a bond between two like atoms of a non-metal or metalloid to those atoms.", "The remaining notes are on the crystal's structure and ground state.", "In our tests on oxides, the gap in r²SCAN with a U missed measured ones by 0.5 eV on average, and was about as often too wide as too narrow.", "r²SCAN+U can choose the wrong magnetic order, or give one to a crystal that really has none."], "values": {"mean_charges_e": {"Cd": 1.5, "Co": 1.53, "P": 3.89, "O": -1.55}, "charges_of_unlike_sites_e": {"O1": -1.52, "O2": -1.51, "O3": -1.53, "O4": -1.52, "O5": -1.6, "O6": -1.6, "O7": -1.6, "O8": -1.61, "O9": -1.52, "O10": -1.52, "O11": -1.53, "O12": -1.53}, "mean_basin_volumes_Å3": {"Cd": 13.9, "Co": 9.2, "P": 2.8, "O": 15.5}}, "structure": {"cell": {"a": 11.953, "b": 8.446, "c": 9.951, "beta": 118.51}, "sites": [["Cd", "2a", 0, 0.0029, 0], ["Co", "2b", 0, 0.8982, 0.5], ["Co", "4c", 0.2471, 0.7054, 0.7485], ["P", "4c", 0.0022, 0.218, 0.7163], ["P", "4c", 0.0134, 0.6802, 0.2322], ["P", "4c", 0.1885, 0.4447, 0.9387], ["P", "4c", 0.2001, 0.4524, 0.4553], ["O", "4c", 0.0321, 0.0732, 0.6576], ["O", "4c", 0.0493, 0.8181, 0.1718], ["O", "4c", 0.0468, 0.7065, 0.6659], ["O", "4c", 0.0546, 0.2066, 0.1772], ["O", "4c", 0.0755, 0.5652, 0.906], ["O", "4c", 0.0892, 0.3285, 0.4251], ["O", "4c", 0.129, 0.322, 0.7989], ["O", "4c", 0.1378, 0.5736, 0.3166], ["O", "4c", 0.198, 0.8684, 0.5662], ["O", "4c", 0.2119, 0.0347, 0.0813], ["O", "4c", 0.2282, 0.3684, 0.0876], ["O", "4c", 0.2365, 0.5306, 0.6022]], "relaxed_in": "r²SCAN+U (U = 2.3 eV on Co)", "starting_structure": "a calculated one from the Materials Project"}, "ground_state": {"method": "r²SCAN+U", "program": "our DFT code", "energy_above_hull_meV_per_atom": 3, "magnetic_order": "antiferromagnetic"}, "run_times": {"this_property": ["Our DFT code, r²SCAN+U single point with Bader charges (72 atoms, 60 k-points, spin-polarised): 16 min on 16 vCPUs (Intel Xeon)."]}}